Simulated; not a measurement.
{"formula": "C16H32CoN6O14", "space_group": "P-1", "property": "band gap", "method": {"name": "HSE06, without phonons or spin–orbit coupling", "program": "dft", "known_error": "In our tests on 44 magnetic insulators of 3d metals, HSE06 missed the measured gap, mostly an edge of absorption, by 0.7 eV on average, and was usually too wide."}, "notes": ["The least direct gap is taken within one spin.", "Excitations within a partly filled d shell can absorb light far below this gap.", "Coordinates of k are in the reciprocal axes of the conventional cell.", "The remaining notes are on the crystal's structure and ground state.", "r²SCAN+rVV10 can choose the wrong magnetic order, or give one to a crystal that really has none."], "caution": "The crystal's structure or ground state is in some doubt; see the notes after the results.", "structure": {"cell": {"a": 7.426, "b": 8.741, "c": 9.747, "alpha": 108.47, "beta": 96.24, "gamma": 96.22}, "sites": [["N", "2i", 0.0184, 0.1334, 0.3229], ["N", "2i", 0.0612, 0.1726, 0.2106], ["N", "2i", 0.0858, 0.2588, 0.4447], ["H", "2i", 0.0375, 0.3708, 0.6562], ["H", "2i", 0.0553, 0.8389, 0.4241], ["H", "2i", 0.1476, 0.7347, 0.0133], ["H", "2i", 0.2032, 0.8784, 0.1654], ["H", "2i", 0.217, 0.3828, 0.065], ["H", "2i", 0.2635, 0.1405, 0.8896], ["H", "2i", 0.2473, 0.4784, 0.8647], ["H", "2i", 0.2831, 0.5814, 0.6158], ["H", "2i", 0.3169, 0.9709, 0.8957], ["H", "2i", 0.3245, 0.6486, 0.852], ["H", "2i", 0.3338, 0.0313, 0.4048], ["H", "2i", 0.3891, 0.6551, 0.2137], ["H", "2i", 0.4195, 0.7521, 0.4823], ["H", "2i", 0.4438, 0.147, 0.0918], ["H", "2i", 0.4927, 0.9457, 0.3384], ["H", "2i", 0.4917, 0.1291, 0.242], ["Co", "1a", 0, 0, 0], ["C", "2i", 0.0637, 0.2523, 0.5882], ["C", "2i", 0.1591, 0.3269, 0.2588], ["C", "2i", 0.1768, 0.3837, 0.412], ["C", "2i", 0.2283, 0.2023, 0.6632], ["C", "2i", 0.2339, 0.4242, 0.1833], ["C", "2i", 0.2699, 0.5377, 0.4976], ["C", "2i", 0.3277, 0.576, 0.2674], ["C", "2i", 0.3454, 0.6315, 0.4218], ["O", "2i", 0.1061, 0.8305, 0.0805], ["O", "2i", 0.2271, 0.5916, 0.8847], ["O", "2i", 0.2618, 0.0667, 0.9494], ["O", "2i", 0.266, 0.2679, 0.7996], ["O", "2i", 0.3099, 0.0966, 0.5855], ["O", "2i", 0.3817, 0.9899, 0.3118], ["O", "2i", 0.4528, 0.8278, 0.8282]], "relaxed_in": "r²SCAN+rVV10", "starting_structure": "a measured one from the Crystallography Open Database"}, "values": {"band_gap_eV": 3.9, "gap_type": "indirect", "valence_top_at": "zone-boundary point k = (0.5, −0.5, 0.5)", "conduction_bottom_at": "zone-boundary point k = (0, 0, 0.5)", "least_direct_gap_eV": 3.97, "least_direct_gap_at": "zone-boundary point k = (0, 0, 0.5)"}, "ground_state": {"method": "r²SCAN+rVV10", "program": "dft", "energy_above_hull_meV_per_atom": 154, "band_gap_eV": 1.72, "magnetic_order": "ferromagnetic", "kind_of_order_is_decided_in_this_method": false}, "notes_on_the_results": {"notes": ["Both edges belong to the minority spin.", "The remaining notes are on the crystal's structure and ground state.", "Its volume ends 6% smaller than in the measured structure from which it began. The calculation leaves out thermal and zero-point expansion.", "The magnetic order is undecided, since the lowest states are too close to rank with confidence. The spins lie 7.4 Å or more apart and hardly couple, so they would be paramagnetic at all but the lowest temperatures."]}, "run_times": {"this_property": ["HSE06 single point with band energies (69 atoms, 18 k-points, bands at 7 k-points, spin-polarised): 1.9 min on 32 vCPUs (Intel Xeon)."]}}